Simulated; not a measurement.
{"formula": "SrLaMnSnO6", "space_group": "P1", "property": "surface energy and band edges", "of": {"face": "(0 1 1)", "terminations": ["Sr (out of SrO2), with 2 O (out of SrO2) at 0.25 Å, O at 0.56 Å and 2 Mn at 1.29 Å beneath it as cut", "Sr (out of SrO2), with 2 O (out of SrO2) at 0.26 Å and O at 0.59 Å beneath it as cut"]}, "method": {"name": "r²SCAN+U (U = 1.7 eV on Mn) on a slab", "program": "dft"}, "notes": ["The cut isn't flat, but goes round some atoms.", "The slab's two sides differ, so its energy and stress are their means, and any pair of numbers is in the order of the terminations.", "With a U, the d or f electrons at a face may have several states, and no other was sought.", "The slab is bare and stoichiometric. A learned potential (PET-OMat) chose its cut.", "The values leave out spin–orbit coupling.", "The remaining notes are on the crystal's structure and ground state.", "In our tests on oxides, the gap in r²SCAN with a U missed measured ones by 0.5 eV on average, and was about as often too wide as too narrow.", "r²SCAN+U can choose the wrong magnetic order, or give one to a crystal that really has none.", "With a U, an order of the d orbitals can distort a crystal far more than it really does."], "caution": "Some of these results are doubtful; see the notes after them.", "structure": {"cell": {"a": 5.713, "b": 5.761, "c": 7.825, "alpha": 89.38, "beta": 89.6, "gamma": 86.27}, "sites": [["Sr", "1a", 0, 0, 0], ["Sr", "1a", 0.4937, 0.5571, 0.5018], ["La", "1a", 0.007, 0.0736, 0.5006], ["La", "1a", 0.5118, 0.4932, 0.0029], ["Mn", "1a", 0.0031, 0.5335, 0.2507], ["Mn", "1a", 0.5003, 0.0294, 0.752], ["Sn", "1a", 0.5024, 0.0269, 0.2519], ["Sn", "1a", 0.9996, 0.536, 0.7509], ["O", "1a", 0.0853, 0.547, 0.0091], ["O", "1a", 0.1976, 0.8096, 0.7095], ["O", "1a", 0.2226, 0.8342, 0.2926], ["O", "1a", 0.2753, 0.3218, 0.289], ["O", "1a", 0.284, 0.2998, 0.7089], ["O", "1a", 0.4324, 0.0579, 0.9928], ["O", "1a", 0.5854, 0.0141, 0.5105], ["O", "1a", 0.7011, 0.7521, 0.7968], ["O", "1a", 0.7178, 0.7298, 0.2085], ["O", "1a", 0.7686, 0.2383, 0.2153], ["O", "1a", 0.7869, 0.2708, 0.7899], ["O", "1a", 0.9311, 0.5114, 0.4916]], "relaxed_in": "r²SCAN+U (U = 1.7 eV on Mn)", "starting_structure": "a calculated one from the Alexandria database", "slab": {"atoms": 200, "thickness_A": 23.3, "surface_cell": {"a": 11.06, "b": 11.43, "gamma": 119.2}}}, "values": {"mean_surface_energy_J_per_m2": null, "ionisation_energy_eV": null, "electron_affinity_eV": null}, "ground_state": {"method": "r²SCAN+U", "program": "dft", "energy_above_hull_meV_per_atom": 33, "magnetic_order": "ferromagnetic"}, "notes_on_the_results": {"notes": ["As cut, the slab has an electric field inside, from a polar cut or from charge that passes between its sides, and it wasn't relaxed. Another termination of this face needn't have one. Such a field tilts a slab's levels, and makes its energy depend on its thickness. So its figures are unreliable, and none is given as a value.", "The cut breaks 14.5 Sr–O (2.62 to 2.87 Å), 5.4 Mn–O (1.93 to 2.24 Å), 5.4 Sn–O (2.07 to 2.08 Å) and 3.6 La–O (2.80 to 2.92 Å) bonds per nm², besides 3.6 Sr–O (3.20 to 3.32 Å) contacts, for the two new faces together.", "The remaining notes are on the crystal's structure and ground state.", "The crystal's relaxation began in space group Pc with 20 atoms in the primitive cell, and didn't keep that symmetry.", "The gap depends on the magnetic order: on the k-points of the final runs in r²SCAN+U, an order with opposed spins at +3.6 meV per Mn has a gap about 0.6 eV wider than the given order's."], "on_the_method": {"known_error": "None applies, since it gives no value."}}, "run_times": {"this_property": ["The learned potential PET-OMat, first guess at the structure, which DFT may not use (40 atoms): 12 s on 4 vCPUs (AMD EPYC).", "The learned potential PET-OMat, screening and relaxations of candidate slabs, 8 runs: from 9 s (at most 96 atoms) to 7.8 min (at most 200 atoms, 7 faces) on 16 vCPUs (AMD EPYC), summing to 24 min.", "r²SCAN+U single point, 19 runs (spin-polarised): from 63 s (40 atoms, 72 k-points) to 25 min (200 atoms, 9 k-points, cell with vacuum) on 16 vCPUs (AMD EPYC), summing to 2.1 h.", "r²SCAN+U single point, 5 runs (spin-polarised, cell with vacuum): from 12 min (120 atoms, 35 k-points) to 36 min (200 atoms, 25 k-points) on 32 vCPUs (AMD EPYC), summing to 95 min.", "r²SCAN+U relaxation in a fixed cell, 3 runs (spin-polarised): from 3.1 min (80 atoms, 6 k-points, cell with vacuum, 7 steps) to 7.2 min (120 atoms, 6 k-points, cell with vacuum, 7 steps) on 16 vCPUs (AMD EPYC), summing to 14 min.", "r²SCAN+U single point with band energies, 3 runs (spin-polarised): from 15 s (20 atoms, 36 k-points, bands at 1 k-point) to 9.2 min (120 atoms, 12 k-points, bands at 17 k-points, cell with vacuum) on 16 vCPUs (AMD EPYC), summing to 9.9 min.", "HSE06 single point with band energies (20 atoms, 36 k-points, bands at 1 k-point, spin-polarised): 58 s on 16 vCPUs (AMD EPYC).", "Together these used 97 vCPU-hours.", "These runs were for 8 cuts of its faces together."]}}